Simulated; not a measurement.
{"formula": "LiCrSnCl6", "space_group": "P-31c", "property": "altermagnetism and spin splitting", "method": {"name": "r²SCAN+U (U = 1 eV on Cr)", "program": "dft", "known_error": "Its classing of a given order agreed with a second analysis for all 137 antiferromagnets in our tests, so it is as sure as the calculated order and structure."}, "notes": ["These values belong to the calculated collinear order, which may well not be the real one, and another order would have others.", "The values leave out spin–orbit coupling.", "The remaining notes are on the crystal's structure and ground state.", "In our tests on five chlorides and bromides, the gap in r²SCAN with a U was up to 1.5 eV too narrow.", "r²SCAN+U can choose the wrong magnetic order, or give one to a crystal that really has none."], "structure": {"cell": {"a": 6.373, "c": 12.058}, "sites": [["Li", "2c", "1/3", "2/3", 0.25], ["Cr", "2d", "2/3", "1/3", 0.25], ["Sn", "2b", 0, 0, 0], ["Cl", "12i", 0.02, 0.3729, 0.6371]], "relaxed_in": "r²SCAN+U (U = 1 eV on Cr)", "starting_structure": "a calculated one from the Alexandria database"}, "values": {"is_altermagnet": false, "largest_spin_moment_within_a_sphere_μB": 2.76}, "ground_state": {"method": "r²SCAN+U", "program": "dft", "energy_above_hull_meV_per_atom": 35, "magnetic_order": "antiferromagnetic"}, "notes_on_the_results": {"notes": ["In the calculated order, spins are opposed in 2/3 of the Cr–Cr pairs at 6.37 Å and in 2/3 at 7.06 Å. The real crystal's pattern can be another.", "It isn't an altermagnet, since a translation takes one spin's atoms to the other's, which makes the two spins' bands the same at every k-point. None of the orders that were searched is one."]}}